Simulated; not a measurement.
{"formula": "Fe13O15", "space_group": "P-1", "property": "refractive index and optical absorption", "method": {"name": "r²SCAN+U by independent particles, moved to HSE06's gap, without excitons, local fields, phonons or spin–orbit coupling", "program": "dft", "known_error": "We have no test on magnets, and in our tests on 54 other crystals with direct gaps over 1.2 eV, it missed the refractive index measured below the gap by 3% on average."}, "notes": ["Those differ slightly, which adds to the error of any difference between the runs, and can by itself fail a check.", "In a magnet one shift for all transitions is crude, and those within an ion's own shell, which colour many such crystals, are missing.", "The onsets share the error of HSE06's gap. In our tests on 44 magnetic insulators of 3d metals, HSE06 missed the measured gap, mostly an edge of absorption, by 0.7 eV on average, and was usually too wide.", "The remaining notes are on the crystal's structure and ground state.", "In our tests on oxides, the gap in r²SCAN with a U missed measured ones by 0.5 eV on average, and was about as often too wide as too narrow.", "r²SCAN+U can choose the wrong magnetic order, or give one to a crystal that really has none."], "caution": "The crystal's structure or ground state is in some doubt; see the notes after the results.", "values": {"refractive_index_at_long_wavelengths": 2.31, "electronic_permittivity": 5.34, "refractive_index_at_589_nm": 2.91, "refractive_index_at_589_nm_by_polarisation": {"at 33° from c": 2.41, "at 51° from a": 2.94, "at 39° from a": 3.39}, "birefringence_at_long_wavelengths": 0.135, "birefringence_at_589_nm": 0.986, "abbe_number": null, "onset_of_direct_absorption_at_1_per_μm_eV": 2.01, "onset_above_band_gap_eV": 0.08, "onset_of_direct_absorption_at_10_per_μm_eV": 2.1, "direct_absorption_at_589_nm_per_μm": 11, "efficiency_of_an_ideal_solar_cell_0.5_μm_thick_by_direct_absorption_percent": 19.4}, "structure": {"cell": {"a": 5.225, "b": 6.834, "c": 9.097, "alpha": 72.24, "beta": 72.92, "gamma": 82.66}, "sites": [["Fe", "1a", 0, 0, 0], ["Fe", "2i", 0.1073, 0.771, 0.4734], ["Fe", "2i", 0.2107, 0.2015, 0.2039], ["Fe", "2i", 0.2467, 0.6042, 0.9423], ["Fe", "2i", 0.3257, 0.012, 0.6663], ["Fe", "2i", 0.4085, 0.4069, 0.3966], ["Fe", "2i", 0.4651, 0.7867, 0.1414], ["O", "1g", 0, 0.5, 0.5], ["O", "2i", 0.0979, 0.909, 0.2399], ["O", "2i", 0.1361, 0.2811, 0.9864], ["O", "2i", 0.1789, 0.7352, 0.691], ["O", "2i", 0.252, 0.103, 0.4307], ["O", "2i", 0.3739, 0.4729, 0.1688], ["O", "2i", 0.4066, 0.9023, 0.8983], ["O", "2i", 0.4983, 0.2875, 0.6132]], "relaxed_in": "r²SCAN+U (U = 2.5 eV on Fe)", "starting_structure": "a calculated one from the Materials Project"}, "ground_state": {"method": "r²SCAN+U", "program": "dft", "energy_above_hull_meV_per_atom": null, "magnetic_order": "antiferromagnetic"}, "notes_on_the_results": {"notes": ["Every transition is moved up by 0.50 eV, which makes the least direct gap 1.99 eV, as in HSE06. The band gap in HSE06 is 1.93 eV, and without phonons nothing is absorbed between the two.", "The transition across r²SCAN+U's least direct gap is forbidden or nearly so: its Kane energy 2|p|²/m is under 0.01 eV. No transition at that point up to 3.0 eV higher has a mean Kane energy of 1 eV.", "Some polarisation reaches 1 per μm at 2.00 eV, and at 2.15 eV all of them do, a spread of 0.15 eV. The first polarisation lies at 22° from a and the last at 33° from c, 89° apart.", "Up to 9 eV, the mean ε₂, smoothed by 0.1 eV, has peaks of 3.1 at 2.2 eV, 4.7 at 4.6 eV, 4.9 at 5.8 eV and 4.4 at 7.0 eV.", "Light of 589 nm lies above the direct gap, so the index there is the real part of a complex one, which we haven't tested and which can change fast with the wavelength. The mean index doesn't rise from 656 nm to 486, where it is 2.61 and 2.09, so it has no Abbe number.", "The mean indices, the absorption, its onsets and the efficiency are from n and k averaged over the three principal polarisations, whose permittivities are the eigenvalues of the complex tensor. The electronic permittivity is the mean of those eigenvalues in the static limit, and so needn't be the mean index squared. At 589 nm the three polarisations have indices of 2.41, 2.94 and 3.40, and coefficients 4πk/λ of 0.63, 4.0 and 28 per μm. The onsets that are given for single polarisations are for linear ones, which needn't be these. Where the polarisations differ much, a real film or powder can be far from their mean, depending on its grains' size and orientation.", "Sunlight (AM1.5G) offers 16.1 mA/cm² above the band gap of 1.93 eV, of which a film 500 nm thick on a mirror, with no reflection at its front, absorbs 13.0 by direct transitions. With only the radiative loss of a perfect absorber with that gap, a film's efficiency would be 19.4%.", "The remaining notes are on the crystal's structure and ground state.", "The lowest calculated mixture of competing phases rests on the fitted energy of Fe, with which that metal's compounds are usually off by 0.1 eV for each of its atoms, and seldom by over 0.3. Alloys and other metal-rich compounds of Fe are left out in r²SCAN+U, and one of them might lower the mixture."]}, "run_times": {"this_property": ["HSE06 single point with band energies (56 atoms, 12 k-points, bands at 10 k-points, spin-polarised): 3.8 min on 32 vCPUs (AMD EPYC).", "PBEsol+U single point, 2 runs (56 atoms, 9 k-points, spin-polarised): 15 to 19 s each on 16 vCPUs (AMD EPYC).", "PBEsol+U search for the lowest filling of the orbitals (56 atoms, 9 k-points, spin-polarised, light settings): 2.8 min on 16 vCPUs (AMD EPYC).", "HSE06 single point with band energies (56 atoms, 12 k-points, bands at 10 k-points, spin-polarised): 39 min on 32 vCPUs (AMD EPYC).", "r²SCAN+U single point with independent-particle optics (56 atoms, 72 k-points, 270 empty bands, k·p interpolation between the k-points, spin-polarised): 74 min on 32 vCPUs (AMD EPYC).", "r²SCAN+U single point with independent-particle optics (56 atoms, 72 k-points, 1 k-point for the optics, 198 empty bands, spin-polarised): 27 min on 16 vCPUs (AMD EPYC).", "Together these used 70 vCPU-hours."]}}